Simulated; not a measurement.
{"formula": "Tb3Fe5O12", "space_group": "Ia-3d", "property": "relaxed structure and ground state", "method": {"name": "PBE", "program": "our DFT code", "in_general": "The crystal is relaxed with density functional theory in our DFT code, a plane-wave PAW code, using PBE, a GGA functional, with spin. DFT starts from a learned potential's guess (PET-MAD or PET-OMat) where that lies near the starting structure, and from the starting structure too where the guess goes far. A few collinear magnetic orders are tried wherever a moment survives, and the relaxation keeps the starting symmetry unless such an order lowers it. All this is at 0 K, for perfectly ordered crystals, without zero-point energy, spin–orbit coupling, a Hubbard U or long-range dispersion forces.", "caveats": ["Holding 4f in the core can leave false steps in formation energy against La and Lu, which keep it in the valence. We haven't measured them in PBE. A frozen 4f shell overstates the lanthanides' contraction. In our r²SCAN tests against measured cells, insulators' volumes were typically 2% too large with Pr or Nd and 1 to 2% too small with Dy to Tm, against 0.5% too large with Y, La or Lu.", "Our PAW files hold the 4f electrons of Tb in the core, as those of a trivalent ion, so its 4f moments and levels are left out unless a method treats that shell by name."]}, "notes": ["Tb is calculated as trivalent, with its 4f electrons held in the core, so their moment and levels are left out. Its PAW file is pslibrary's, regenerated by Quantum ESPRESSO 7.5's atomic code with an added f projector that was set by agreement with VASP.", "Holding 4f in the core can leave false steps in formation energy against La and Lu, which keep it in the valence. We haven't measured them in PBE. A frozen 4f shell overstates the lanthanides' contraction. In our r²SCAN tests against measured cells, insulators' volumes were typically 2% too large with Pr or Nd and 1 to 2% too small with Dy to Tm, against 0.5% too large with Y, La or Lu."], "caution": "Some of these results are doubtful; see the notes after them.", "structure": {"cell": {"a": 12.448}, "sites": [["Tb", "24c", 0.125, 0, 0.25], ["Fe", "16a", 0, 0, 0], ["Fe", "24d", 0.375, 0, 0.25], ["O", "96h", 0.0276, 0.056, 0.6503]], "relaxed_in": "PBE", "starting_structure": "a measured one from the Crystallography Open Database", "before_relaxation": {"space_group": "Ia-3d", "cell": {"a": 12.435}, "sites": [["Tb", "24c", 0.125, 0, 0.25], ["Fe", "16a", 0, 0, 0], ["Fe", "24d", 0.375, 0, 0.25], ["O", "96h", 0.0271, 0.0562, 0.6495]]}}, "values": {"volume_Å3_per_atom": 12.06, "density_g_per_cm3": 6.53, "formation_energy_eV_per_atom": -2.167, "band_gap_eV": 0.64, "least_direct_gap_eV": 0.75, "magnetic_order_without_4f_moments": "ferrimagnetic", "net_spin_moment_without_4f_moments_μB_per_formula_unit": 5.0, "largest_atomic_spin_moment_without_4f_moments_μB": 3.54}, "measured": ["Measured at an unlisted temperature: a = 12.435 Å (Izvestiya Akademii Nauk SSSR, Neorganicheskie Materialy 9, 809, 1973; COD 1525935). The relaxed volume is 0.3% larger. In the measured cell, the relaxed fractional coordinates put every atom within 0.02 Å of its measured place."], "notes_on_the_results": {"notes": ["Relaxed Tb₃Fe₅O₁₂: space group Ia-3d, 80 atoms in the primitive cell, 12.06 Å³ per atom, 6.53 g/cm³", "Neighbours: Tb has 8 O (4 at 2.37 and 4 at 2.46 Å). Fe1 has 6 O at 2.03 Å [FeO₆ octahedron, angles 84 to 96°]. Fe2 has 4 O at 1.87 Å [FeO₄ tetrahedron, angles 99 to 115°]. O has 2 Fe at 1.87 and 2.03 Å (127° apart) and 2 Tb at 2.37 and 2.46 Å. The shortest Tb–Fe distance is 3.11 Å, Fe–Fe 3.48 Å and Tb–Tb 3.81 Å.", "Formation energy: −2.167 eV per atom, from hcp Tb (space group P6_3/mmc), ferromagnetic bcc Fe (space group Im-3m) and O₂ molecules.", "Magnetism: ferrimagnetic, with a net moment of 5.00 μB per formula unit (μ₀M = 0.242 T). Spins are opposed in all of the Fe1–Fe2 pairs at 3.48 Å and in none of the Fe2–Fe2 pairs at 3.81 Å. The moments within atomic spheres, whose radii are about 0.4 of each atom's shortest bond and so grow with it, are Fe1 −3.54, Fe2 3.32, O 0.08 μB. Tb's 4f moment is left out, since its 4f electrons are held in the core.", "This is the lowest state found from 85 collinear starts. On one structure close to the final one, rougher runs with fewer k-points give the states these energies in meV per Fe, by the share of pairs that are opposed: this order (all of Fe1–Fe2 at 3.48 Å and none of Fe2–Fe2 at 3.81 Å), −431; 5/6 of Fe1–Fe2 at 3.48 Å and 1/4 of Fe2–Fe2 at 3.81 Å, −378; half of Fe1–Fe2 at 3.48 Å and all of Fe2–Fe2 at 3.81 Å, −248; parallel, 0. With each relaxed and with the full k-points, this state lies 292 meV per Fe below parallel spins. The list leaves out further states, from −236 up. In the list, the state at 0 is a metal.", "Parallel spins stay a metal, where this order has a gap. They may have missed a filling of the orbitals that would give them one too, so the difference between the two may not be a coupling of the spins, and isn't counted as one.", "Band gap (PBE): 0.64 eV, from the top of the valence bands at Γ in the majority spin to the bottom of the conduction bands at Γ in the other. The least direct gap within one spin is 0.75 eV, at Γ."], "on_the_method": {"caveats": ["Parallel spins stay a metal, where this order has a gap. They may have missed a filling of the orbitals that would give them one too, so the difference between the two may not be a coupling of the spins, and isn't counted as one."]}}, "run_times": {"this_calculation": ["The learned potential PET-OMat, first guess at the structure, which DFT may not use (80 atoms): 15 s on 4 vCPUs (AMD EPYC).", "Our DFT code, PBE single point, 89 runs (spin-polarised): from 23 s (80 atoms, 3×3×3 k-mesh, light settings) to 70 min (160 atoms, 16 k-points, light settings) on 16 vCPUs, summing to 8.5 h.", "Our DFT code, PBE single point (80 atoms, 3×3×3 k-mesh, light settings): 25 s on 4 vCPUs (AMD EPYC).", "Our DFT code, PBE single point, 6 runs (80 atoms, 3×3×3 k-mesh, spin-polarised, light settings): 3.2 to 17 min each on 32 vCPUs (AMD EPYC), summing to 57 min.", "Our DFT code, PBE relaxation, 9 runs (80 atoms, spin-polarised): from 2.0 min (3×3×3 k-mesh, 5 steps) to 13 min (3×3×3 k-mesh, 10 steps) on 16 vCPUs, summing to 80 min.", "Our DFT code, PBE relaxation (80 atoms, 4×4×4 k-mesh, spin-polarised, 6 steps): 73 min on 32 vCPUs (AMD EPYC).", "Our DFT code, PBE relaxation, with its SCF unconverged (80 atoms, 4×4×4 k-mesh, spin-polarised, 1 step): 51 min on 16 vCPUs (Intel Xeon).", "Our DFT code, PBE single point with band energies, 3 runs (80 atoms, 4×4×4 k-mesh, spin-polarised): from 91 s (bands at 2 k-points) to 3.1 min (bands at 22 k-points) on 16 vCPUs (AMD EPYC), summing to 7.5 min.", "Together these used 242 vCPU-hours."]}}